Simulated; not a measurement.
{"formula": "V3Co2Rh3", "space_group": "Pmmm", "property": "magnetic ground state among collinear orders", "method": {"name": "r²SCAN", "program": "dft", "known_error": "On metals of V to Ni other than oxides and halides in our tests, it told rightly whether a magnet has a net moment or is an antiferromagnet in 82 of 96, made strong magnets' net moments 14% too large on average, and gave moments to 13 of 22 that have no magnetic order. Its competing phases and elements may have used any of our builds. Put on one zero, their energies agreed within 0.13 meV per atom in nine of ten, but about one magnetic run in fifty ended in another state."}, "notes": ["The moments are spins alone, and a site's is that within a sphere whose radius is about 0.4 of its atom's shortest bond.", "A label such as V1 counts that element's sites, in the structure's order.", "r²SCAN puts the magnetic metals Cr, Fe and Co too low in energy beside many of their compounds, so one that has been made can seem unstable, most of all where that element is among its competing phases.", "Plain r²SCAN's moments in the antiferromagnetic metals that we tested were about right where the measured ones are large, but 1 to 2 μB too high where those are about 2 μB or less. Plain r²SCAN also gives moments, small or large, to many metals that have no magnetic order."], "caution": "Some of these results are doubtful; see the notes after them.", "values": {"magnetic_order": "antiferromagnetic", "kind_of_order_is_decided_in_this_method": true, "net_moment_μB_per_formula_unit": 0.0, "site_moments_μB": {"V1": [0.87, -0.87], "V2": [0.31, -0.31], "Co": [1.3, -1.3]}, "list_of_orders": [{"order": "the ground state's order (spins opposed in half of the Co–V2 pairs at 2.62 Å, half of the Co–V1 pairs at 2.63 Å, 2/3 of the V2–V2 pairs at 3.63 Å and all of the Co–Co pairs at 3.68 Å)", "energy_meV_per_magnetic_atom": -27}, {"order": "spins opposed in half of the Co–V2 pairs at 2.62 Å, half of the Co–V1 pairs at 2.63 Å, all of the V2–V2 pairs at 3.63 Å and all of the Co–Co pairs at 3.68 Å", "energy_meV_per_magnetic_atom": -24}, {"order": "spins opposed in half of the Co–V2 pairs at 2.62 Å, half of the Co–V1 pairs at 2.63 Å, all of the V2–V2 pairs at 3.63 Å and none of the Co–Co pairs at 3.68 Å", "energy_meV_per_magnetic_atom": -16.6}, {"order": "spins opposed in all of the Co–V2 pairs at 2.62 Å, none of the Co–V1 pairs at 2.63 Å, 1/3 of the V2–V2 pairs at 3.63 Å and all of the Co–Co pairs at 3.68 Å (0.2 to 0.8 μB on V)", "energy_meV_per_magnetic_atom": -13.5}, {"order": "Co opposed to V (spins opposed in all of the Co–V2 pairs at 2.62 Å, all of the Co–V1 pairs at 2.63 Å, none of the V2–V2 pairs at 3.63 Å and none of the Co–Co pairs at 3.68 Å) (0.9 to 1.4 μB on V)", "energy_meV_per_magnetic_atom": -4.6}, {"order": "spins opposed in all of the Co–V2 pairs at 2.62 Å, none of the Co–V1 pairs at 2.63 Å, none of the V2–V2 pairs at 3.63 Å and none of the Co–Co pairs at 3.68 Å (0.7 μB on V)", "energy_meV_per_magnetic_atom": 0}]}, "structure": {"cell": {"a": 3.642, "b": 3.779, "c": 7.391}, "sites": [["V", "1a", 0, 0, 0], ["V", "2r", 0, 0.5, 0.2572], ["Co", "2s", 0.5, 0, 0.2519], ["Rh", "1c", 0, 0, 0.5], ["Rh", "1f", 0.5, 0.5, 0], ["Rh", "1h", 0.5, 0.5, 0.5]], "relaxed_in": "r²SCAN", "starting_structure": "a calculated one from the Alexandria database"}, "ground_state": {"method": "r²SCAN", "program": "dft", "energy_above_hull_meV_per_atom": 100}, "notes_on_the_results": {"notes": ["By their coarse meshes of k-points, the list's energies can be several meV off.", "Spins are opposed in half of the Co–V1 pairs at 2.60 Å and in all of the Co–Co pairs at 3.64 Å. The spins form alternating (102) layers, 2.6 Å apart.", "This is the lowest state found from 39 collinear starts. The list's distances and energies, per magnetic atom, are from rougher runs with fewer k-points, on the structure relaxed from parallel spins. With the two compared states relaxed and with the full k-points, this state lies 33 meV per magnetic atom below the state that parallel spins led to. Some spins of a parallel start turned over by themselves, so there is no relaxed parallel state to compare with. The list leaves out further states, from −15.5 up. The atoms that count as magnetic here are 1/3 of the V and all of the Co.", "In its magnetic order, a distortion strains the crystal by up to 0.4%, which is averaged out in the structure that is given."]}}